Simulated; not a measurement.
{"formula": "CaPb2PtO6", "space_group": "Cmmm", "property": "optical response and colour of a metal", "method": {"name": "r²SCAN", "program": "dft", "known_error": "In our tests on 21 metals, its reflectance near 633 nm missed the measured one by 4 percentage points in the median, but by 19 to 28 in copper, TiN and AuAl₂, and in an earlier test by 38 in VN."}, "notes": ["The spectrum is that of independent particles, without local fields or spin–orbit coupling. The free electrons' damping isn't calculated, but taken as 0.1 eV. The transitions between bands are smeared by 0.1 eV, and their lifetimes, which would smooth peaks and dips, are left out.", "A reflectance is a flat surface's at normal incidence, and the colour is that of its mirror reflection in daylight. They and ε are means over polarisations. The film is free-standing and has that mean ε, and the sunlight is AM1.5G. The sphere is far smaller than the wavelength, and a value for a range is a mean over photon energy."], "caution": "Some of these results are doubtful; see the notes after them.", "values": {"unscreened_plasma_energy_of_free_electrons_eV": null, "polarisation_of_plasmon_and_onset": "none, as they are those of the mean ε", "lowest_plasmon_eV": null, "interband_onset_eV": null, "reflectance_percent": {"450 nm": 18, "550 nm": 20, "633 nm": 24, "650 nm": 24}, "permittivity_at_633_nm": {"ε1": 4.8, "ε2": 4.8}, "interband_ε2": {"0.5 eV": 2.4, "0.75 eV": 4.7, "1 eV": 6.4, "1.25 eV": 6.3, "1.5 eV": 4.9, "2 eV": 4.6, "3 eV": 2.9, "5 eV": 3.5}, "colour_CIELAB": {"L*": 53, "a*": 0, "b*": 3, "C*": 3}, "sunlight_absorbed_by_an_opaque_piece_percent": 75, "daylight_through_a_10_nm_film_percent": 65, "width_of_hyperbolic_range_eV": 0.0, "absorption_of_a_small_sphere_in_water_um2_per_um3": {"400 to 700 nm": 13, "700 to 1350 nm": 6.7}, "mean_interband_ε2_from_800_to_2500_nm": 5.2}, "structure": {"cell": {"a": 7.567, "b": 10.689, "c": 3.487}, "sites": [["Ca", "2a", 0, 0, 0], ["Pb", "4f", 0.25, 0.25, 0.5], ["Pt", "2b", 0.5, 0, 0], ["O", "4j", 0, 0.1508, 0.5], ["O", "8p", 0.1964, 0.3761, 0]], "relaxed_in": "r²SCAN", "starting_structure": "a calculated one, made by putting other elements into a structure from the Materials Project or the Crystallography Open Database and relaxing it with the learned potential PET-OMat"}, "ground_state": {"method": "r²SCAN", "program": "dft", "energy_above_hull_meV_per_atom": 43, "magnetic_order": "none"}, "notes_on_the_results": {"notes": ["In this method it is a semimetal, whose few free carriers depend on how the Fermi level is smeared. Their plasma energy comes out about 1.0 eV (0.8 along a, 0.5 along b and 1.4 along c), which is too rough to count as a value, and the plasmon gets none either.", "Up to 8 eV, the mean ε₂ of the transitions between bands has local peaks of 6.9 at 1.1 eV, 4.8 at 2.5 eV, 5.0 at 4.6 eV and 5.1 at 5.9 eV. It is already over 1 at 0.3 eV, the lowest energy that is looked at, so no onset is given.", "At 633 nm, depending on the polarisation, it reflects 28% along a, 21% along b and 23% along c, a contrast of 7 points.", "Between 0.5 and 5 eV, a small sphere of it in water absorbs with its most prominent peak at 2.68 eV, where its cross-section for each volume is 17 μm² per μm³ and ε is 3.2 + 5.2i for the polarisation that absorbs most. By 5 eV that cross-section has risen further, to 30. The sphere's plasmon needs ε₁ near −3.5 and a small ε₂.", "From 6.05 eV to 6.18 eV, ε₁ is negative for one polarisation and positive for another, and that is the widest of several such stretches. But to count as hyperbolic it has to be larger in size than ε₂ in both, and no such range is 0.05 eV wide. Within that stretch it comes nearest at 6.12 eV, where ε is −0.36 + 5.3i along a, 4.8 + 4.2i along b and 2.4 + 3.1i along c.", "The remaining notes are on the crystal's structure and ground state.", "The ground state's bands, in r²SCAN, touch or overlap only slightly, and that functional can close a real gap."]}, "run_times": {"this_property": ["r²SCAN single point with independent-particle optics (10 atoms, 432 k-points, 216-point k-mesh for the optics, 101 bands, k·p interpolation between the k-points): 83 s on 4 vCPUs (Intel Xeon)."]}}